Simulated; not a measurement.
{"formula": "MgZn4S5", "space_group": "P3m1", "property": "Seebeck coefficient against doping and temperature", "of": {"carriers": "electrons"}, "method": {"name": "Boltzmann equation at a constant relaxation time, on r²SCAN's bands with spin–orbit coupling", "program": "The DFT code and BoltzTraP2 26.3.1", "known_error": "In our only tests with gaps over 1 eV in r²SCAN, on three oxides and TiCoSb, whose gaps reach 2.2 eV, it fell short of all 14 measured coefficients, typically by a third. Our checks add no k-points between the lines that a note describes, so a value can occasionally be off by several times what they show, above all where many bands cross near an edge, as in a supercell."}, "notes": ["Each mass is that of one parabolic band with as many electrons and the same conductivity or Seebeck coefficient.", "The values without an axis are for grains of all orientations side by side.", "While one sign of carrier conducts, the coefficient depends on how the relaxation time changes with energy, and not on its length. The second set of values has scattering in proportion to the density of states, which in doped crystals missed measurements by more, nearly always falling short, and sometimes had the wrong sign.", "The highest power factor is sought among the dopings of 10¹⁷ to 10²¹ per cm³ that give the coefficient the carriers' own sign, and leave the Fermi level within 0.5 eV of the gap.", "Doping only moves the Fermi level in the static crystal's bands, which is crude at 10²¹ per cm³. Phonon drag and polarons are left out, and whether the crystal can be so doped or so heated isn't calculated.", "The remaining notes are on the crystal's structure and ground state.", "The gap in r²SCAN is typically 20 to 30% too narrow, by our tests."], "caution": "Some of these results are doubtful; see the notes after them.", "values": {"net_doping_per_cm3": [1e+18, 1e+19, 1e+20, 1e+21], "seebeck_coefficient_microvolt_per_K": {"300 K": [-294, -118, -35, null], "600 K": [-380, -191, -66, null], "900 K": [-436, -244, -95, null]}, "seebeck_coefficient_with_scattering_by_density_of_states_microvolt_per_K": {"300 K": [-249, -83, -17, null], "600 K": [-332, -147, -32, null], "900 K": [-383, -192, -49, null]}, "seebeck_coefficient_by_axis_microvolt_per_K": {"a": {"300 K": [-297, -124, -32, null], "600 K": [-386, -198, -63, null], "900 K": [-440, -247, -93, null]}, "c": {"300 K": [-287, -104, -44, null], "600 K": [-363, -173, -77, null], "900 K": [-424, -234, -102, null]}}, "conductivity_over_relaxation_time_1e18_per_ohm_m_s": {"300 K": [0.13, 1.2, 9.3, null], "600 K": [0.11, 1.1, 9.2, null], "900 K": [0.11, 1.0, 9.0, null]}, "conductivity_over_relaxation_time_by_axis_1e18_per_ohm_m_s": {"a": {"300 K": [0.13, 1.3, 10, null], "600 K": [0.12, 1.2, 10, null], "900 K": [0.12, 1.1, 10, null]}, "c": {"300 K": [0.12, 1.1, 7.0, null], "600 K": [0.098, 0.89, 6.9, null], "900 K": [0.084, 0.8, 6.8, null]}}, "fermi_level_above_the_conduction_band_bottom_eV": {"300 K": [-0.02, 0.07, 0.33, null], "600 K": [-0.1, 0.04, 0.32, null], "900 K": [-0.2, -0.01, 0.31, null]}, "conductivity_mass_in_electron_masses": {"300 K": [0.22, 0.24, 0.3, null], "600 K": [0.25, 0.26, 0.31, null], "900 K": [0.27, 0.27, 0.31, null]}, "seebeck_mass_in_electron_masses": {"300 K": [0.21, 0.2, 0.25, null], "600 K": [0.21, 0.21, 0.24, null], "900 K": [0.21, 0.22, 0.24, null]}, "highest_power_factor_over_relaxation_time_1e10_W_per_m_K2_s": {"300 K": 1.7, "600 K": 4.2, "900 K": 8.3}, "doping_at_that_power_factor_per_cm3": {"300 K": 7e+18, "600 K": 2e+19, "900 K": 7e+19}, "seebeck_coefficient_at_that_power_factor_microvolt_per_K": {"300 K": -144, "600 K": -140, "900 K": -115}, "gap_of_these_bands_eV": 2.79}, "structure": {"cell": {"a": 3.844, "c": 31.549}, "sites": [["Mg", "1a", 0, 0, 0], ["Mg", "1a", 0, 0, 0.2048], ["Zn", "1a", 0, 0, 0.4055], ["Zn", "1a", 0, 0, 0.6023], ["Zn", "1a", 0, 0, 0.7991], ["Zn", "1b", "1/3", "2/3", 0.1022], ["Zn", "1b", "1/3", "2/3", 0.3071], ["Zn", "1b", "1/3", "2/3", 0.5039], ["Zn", "1b", "1/3", "2/3", 0.7007], ["Zn", "1b", "1/3", "2/3", 0.8974], ["S", "1a", 0, 0, 0.1269], ["S", "1a", 0, 0, 0.3313], ["S", "1a", 0, 0, 0.5281], ["S", "1a", 0, 0, 0.725], ["S", "1a", 0, 0, 0.9221], ["S", "1b", "1/3", "2/3", 0.0283], ["S", "1b", "1/3", "2/3", 0.2331], ["S", "1b", "1/3", "2/3", 0.4297], ["S", "1b", "1/3", "2/3", 0.6266], ["S", "1b", "1/3", "2/3", 0.8233]], "relaxed_in": "r²SCAN", "starting_structure": "a calculated one from the Alexandria database"}, "ground_state": {"method": "r²SCAN", "program": "dft", "energy_above_hull_meV_per_atom": 18, "magnetic_order": "none"}, "notes_on_the_results": {"notes": ["The bands have a gap of 2.79 eV, against a gap of 2.81 eV without spin–orbit coupling.", "The sums count the calculated bands' states within 1.2 eV of the band edges, with BoltzTraP2's limit on the Fermi function's argument (fd._FD_XMAX) set to 60. For the second set, our script finds the mean squared velocity at each energy in bins of 0.005 meV, on up to eight randomly shifted k-meshes.", "BoltzTraP2 interpolated the bands from 263 k-points that symmetry leaves distinct, and misses further points near the edges by about 1 meV. The crystal's lattice planes lie up to 31.5 Å apart, so each k-point near a band edge was put on a line of 16 across the zone, at right angles to those planes. As a check, the sums were repeated with lines of half as many, and with a Fourier series that is smoother from one line to the next, each time with other random shifts. That changes the given tables of Seebeck coefficients and conductivities by 2% or less, with a coefficient's size taken as at least 86 μV/K and at most 500.", "A null Seebeck coefficient at one doping is where the Fermi level would lie over 0.5 eV beyond the gap, which wasn't calculated."]}, "run_times": {"this_property": ["r²SCAN+SOC single point with band energies, 4 runs (20 atoms, 36 k-points): from 13 s (bands at 3 k-points) to 43 s (bands at 38 k-points) on 16 vCPUs (AMD EPYC), summing to 1.8 min.", "r²SCAN+SOC single point with band energies, 2 runs (20 atoms, 36 k-points, bands at 112 k-points): 87 s to 1.8 min each on 16 vCPUs (Intel Xeon).", "BoltzTraP2, band interpolation and Boltzmann transport, 3 runs (20 atoms, 62 bands): from 80 s (139 irreducible k-points) to 6.3 min (263 irreducible k-points) on 4 vCPUs (AMD EPYC), summing to 11 min.", "Together these used 2.0 vCPU-hours."]}}